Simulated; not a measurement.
{"formula": "AgPd3Te6", "space_group": "R3", "property": "plasma frequency and Fermi velocity", "method": {"name": "r²SCAN+rVV10", "program": "The DFT code and BoltzTraP2 26.3.1", "known_error": "In our tests on 28 metals, its plasma frequencies missed the measured ones by 13% in the median and were mostly too high, most of all in the magnets Fe and FeSn, at 1.7 and 2.6 times the measured."}, "notes": ["BoltzTraP2 interpolated the bands from 1150 irreducible k-points. The sums over the Fermi surface are at 300 K, without spin–orbit coupling. The plasma frequency is Drude's, unscreened. All electrons are taken to have one mean free path λ, which isn't calculated. Correlations that make electrons heavier are left out."], "values": {"plasma_frequency_eV": 3.04, "rms_fermi_velocity_1e5_m_per_s": 4.38, "resistivity_times_mean_free_path_1e-16_ohm_m2": 24.6, "lowest_plasma_frequency_eV": 2.88, "highest_plasma_frequency_eV": 3.34, "resistivity_times_mean_free_path_along_best_axis_1e-16_ohm_m2": 21.7, "resistivity_times_mean_free_path_along_worst_axis_1e-16_ohm_m2": 26.3}, "structure": {"cell": {"a": 7.124, "c": 17.14}, "sites": [["Ag", "3a", 0, 0, 0], ["Pd", "3a", 0, 0, 0.207], ["Pd", "3a", 0, 0, 0.5225], ["Pd", "3a", 0, 0, 0.7197], ["Te", "9b", 0.0119, 0.657, 0.782], ["Te", "9b", 0.0452, 0.351, 0.2835]], "relaxed_in": "r²SCAN+rVV10", "starting_structure": "a calculated one from the Alexandria database"}, "ground_state": {"method": "r²SCAN+rVV10", "program": "dft", "energy_above_hull_meV_per_atom": 105, "magnetic_order": "none"}, "notes_on_the_results": {"notes": ["The plasma frequency is 2.88 eV in the ab plane and 3.34 along c, with a root mean square of 3.04. On their own k-mesh, these sums have 0.46 states per eV and atom at the Fermi level.", "The resistivity times λ is 26.3 × 10⁻¹⁶ Ω m² in the ab plane and 21.7 along c, with a harmonic mean of 24.6."]}, "run_times": {"this_property": ["r²SCAN+rVV10 single point with band energies, 7 runs (10 atoms, 6×6×6 k-mesh): from 23 s (bands at 56 k-points) to 2.1 min (bands at 1,150 k-points) on 16 vCPUs (Intel Xeon), summing to 7.0 min.", "BoltzTraP2, band interpolation and Boltzmann transport, 4 runs (10 atoms, 6 bands): from 4 s (56 irreducible k-points) to 6 s (1,150 irreducible k-points) on 4 vCPUs (AMD EPYC), summing to 18 s.", "Together these used 1.9 vCPU-hours."]}}